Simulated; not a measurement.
{"formula": "TlSnIF2", "space_group": "P2_1/m", "property": "Mössbauer parameters", "of": {"nucleus": "119Sn"}, "method": {"name": "r²SCAN+rVV10", "program": "dft", "known_error": "In our tests its isomer shifts missed 27 measured ones by 0.12 mm/s on average, and its splittings were typically a quarter off, and too large for tin(II)."}, "notes": ["The parameters are for atoms at rest. Velocities are for the γ ray of 23.87 keV. The splitting has the sign of eQVzz, for the excited level's tabulated quadrupole moment Q of −132 mb (Stone, IAEA, INDC(NDS)-0833, 2021).", "The isomer shift is against CaSnO₃ or SnO₂, from the density at the nucleus by a straight line that is fitted to the measured shifts of 27 sites. How well it ranks similar crystals hasn't been tested.", "Spin–orbit coupling is left out, which can move the gradients at and beside Tl, Sn and I. In our tests it moved some heavy elements' by next to nothing, and Bi's in Bi₂Se₃ by over half.", "The remaining notes are on the crystal's structure and ground state.", "Without spin–orbit coupling, the gap in r²SCAN+rVV10 of a halide of Tl or Pb is typically about 10% too narrow.", "With spin–orbit coupling a gap in r²SCAN+rVV10 is usually too narrow, so it needn't be nearer the real one than the gap without."], "caution": "The crystal's structure or ground state is in some doubt; see the notes after the results.", "structure": {"cell": {"a": 6.642, "b": 4.383, "c": 9.256, "beta": 101.99}, "sites": [["Tl", "2e", 0.1656, 0.25, 0.4202], ["Sn", "2e", 0.1916, 0.25, 0.9281], ["I", "2e", 0.5924, 0.25, 0.2989], ["F", "2e", 0.9415, 0.25, 0.0551], ["F", "2e", 0.9555, 0.25, 0.7485]], "relaxed_in": "r²SCAN+rVV10", "starting_structure": "a calculated one from the Alexandria database"}, "values": {"sites": {"Sn": {"isomer_shift_mm_per_s": 3.59, "quadrupole_splitting_mm_per_s": 2.02, "Vzz_1e21_V_per_m2": -24.0, "asymmetry": 0.29, "Vzz_axis": "at 21° to its shortest bond (to F)"}}}, "ground_state": {"method": "r²SCAN+rVV10", "program": "dft", "energy_above_hull_meV_per_atom": 38, "magnetic_order": "none"}, "notes_on_the_results": {"notes": ["By Löwdin's projections, Sn's valence shell holds 1.80 s and 1.20 p electrons, of which the p orbital along the axis of Vzz holds 0.51 electrons, and the two across it 0.35 each on average. These counts move charge from anions to cations, so they compare only between sites with like neighbours, and to about 0.03 electron. In our tests an imbalance of under 0.2 electron followed the gradient poorly. In a few test crystals an s electron was worth about +3.6 mm/s of shift, and a p electron −0.4.", "The remaining notes are on the crystal's structure and ground state.", "The crystal's relaxation moved far from the starting structure."]}, "run_times": {"this_property": ["r²SCAN+rVV10 single point with electric field gradients (10 atoms, 144 k-points): 32 s on 4 vCPUs (Intel Xeon).", "r²SCAN+rVV10 single point (10 atoms, 144 k-points): 34 s on 4 vCPUs (Intel Xeon).", "Together these used 4.4 vCPU-minutes."]}}